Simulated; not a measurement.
{"formula": "Ba3CaRu2O9", "space_group": "P-3m1", "property": "magnetocrystalline anisotropy and orbital moments", "method": {"name": "r²SCAN with spin–orbit coupling, in the projected form, by second variation", "program": "dft", "known_error": "On insulators with first-row d³ or high-spin d⁵ ions in our tests, it missed the measured anisotropy by up to 0.35 meV per magnetic atom. On eight of those in the DFT code, second variation missed by up to 0.13 meV, which was half of that crystal's measured value, and gave the wrong sign for one with a tiny anisotropy. r²SCAN has no unique form for spins that can tilt. On 60 random magnets with small cells, in the DFT code but with older PAW data and coarser k-meshes, the spin–orbit part in its multicollinear form, which we trust less, differed from the projected form's by a median of 21%, and had the other sign for 6. In the projected form, second variation came within 10% of self-consistent runs for 56 of the 58 of those that had both."}, "notes": ["In the calculated order, spins are opposed in all of the Ru–Ru pairs at 4.08 Å and in none at 5.81 Å. The real crystal's pattern can be another.", "With 4d and 5d ions we have set three insulators against measurements, whose sizes are uncertain by a factor of two or three. For SrRu₂O₆ and NaOsO₃ r²SCAN gave the measured easy axis, but a smaller size, by up to about five times, or fifteen with canting left out. For (NH₄)₂ReF₆, with rubidium standing in for its ammonium, it gave about twice the size that a powder's susceptibility suggests, and the other sign.", "The anisotropy is for 0 K, and includes the dipolar energy. We haven't tested the orbital moments against measurements.", "An element's sites are numbered as they come in the structure.", "The remaining notes are on the crystal's structure and ground state.", "r²SCAN can choose the wrong magnetic order, or give one to a crystal that really has none."], "caution": "Some of these results are doubtful; see the notes after them.", "values": {"anisotropy_constant_MJ_per_m3": 0.25, "anisotropy_energy_meV_per_magnetic_atom": 0.17, "easy_axis": "c", "direction_is_clear_of_the_known_error": false, "orbital_moments_μB": {"spins along c": {"Ru": -0.015, "O2": 0.006}, "spins along a": {"Ru": -0.012, "O2": 0.005}}}, "structure": {"cell": {"a": 5.813, "c": 7.162}, "sites": [["Ba", "1a", 0, 0, 0], ["Ba", "2d", "1/3", "2/3", 0.3287], ["Ca", "1b", 0, 0, 0.5], ["Ru", "2d", "1/3", "2/3", 0.8381], ["O", "3e", 0.5, 0, 0], ["O", "6i", 0.1793, 0.8207, 0.687]], "relaxed_in": "r²SCAN", "starting_structure": "a calculated one from the Materials Project"}, "ground_state": {"method": "r²SCAN", "program": "dft", "energy_above_hull_meV_per_atom": 0, "magnetic_order": "antiferromagnetic"}, "notes_on_the_results": {"notes": ["Spin–orbit coupling is added to the collinear state by second variation. In r²SCAN the spin moments within atomic spheres are Ru ±1.41, O2 ±0.15 μB. Without spin–orbit coupling, and on a rough k-mesh, the gap is about 1.3 eV.", "The easy axis comes out as c. Spins at right angles to it, along a, cost 0.166 meV per magnetic atom more, so K = 0.254 MJ/m³, to within about 0.001 from the k-points and their smearing. In our tests on insulators semilocal functionals have missed by as much as this K, so which direction is easiest is in some doubt.", "In meV per magnetic atom, the energy along a less that along c is made of +0.174 from spin–orbit coupling in second variation and −0.008 from the dipolar fields between the atoms (without a sample's shape). Half the change in each element's spin–orbit energy is Ba −0.037, Ca −0.001, Ru +0.215, O +0.001. That splits what two elements cause together equally between them, and would add up to the first part if second order were exact.", "Orbital moments are means over a site's atoms, projected on orthogonalised (Löwdin) atomic orbitals, in second variation, and positive where parallel to the atom's spin.", "The dipolar part is summed over the spin density of the run without spin–orbit coupling. It leaves out each atom's field on itself, taking an atom to be all the points that lie nearest to it. With touching spheres as the atoms, it would be −0.007 meV per magnetic atom, in place of −0.008.", "In its projected form, r²SCAN sees the spin density only along the direction that is being tested, so a tilt of the spins away from that direction has no exchange field.", "The finest k-mesh has 512 points, with a smearing of 0.05 eV. The directions are compared by their free energies at that smearing. The PAW data and the cutoff, of 594 eV, are the defaults of the DFT code.", "The remaining notes are on the crystal's structure and ground state.", "Without a U, the gap in r²SCAN of a compound with moments on an open d shell can be several times too narrow.", "The ground state leaves out spin–orbit coupling, which is strong on Ru, and can change or remove the moments, and with them the order and any gap."]}, "run_times": {"this_property": ["r²SCAN single point (15 atoms, 4×4×4 k-mesh, spin-polarised): 18 s on 4 vCPUs (Intel Xeon).", "NumPy and SciPy, dipolar sum over the spin density: 12 s on 4 vCPUs (Intel Xeon).", "r²SCAN single point with force-theorem magnetic anisotropy, continued from the converged state (15 atoms, 4×4×4 k-mesh, 8×8×8 k-mesh for the non-self-consistent bands, spin-polarised): 2.4 min on 4 vCPUs (Intel Xeon).", "Together these used 11 vCPU-minutes."]}}